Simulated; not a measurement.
{"material": "amorphous SiO₂/largely crystalline HfO₂ with an oxide layer of 75% U and 25% Al", "family": "dipole layers between amorphous silica and largely crystalline hafnia", "design": {"dopant": "U", "codopant": "Al", "share": 25}, "added_cations_1e14_per_cm2": {"Al": 1.81, "U": 5.44}, "method": "Learned potentials made this structure. NEP89 quenched the two films, and PET-MAD relaxed them, and then, with every mass set to 25 u, melted the middle of the stack at 5000 K, held it at 3200 K for 4.5 ps, cooled it to 1400 K in 9 ps and then to 100 K, and relaxed it. r²SCAN at 500 eV (PAW, Γ point, dipole correction) then relaxed it for up to 12 steps, towards 0.12 eV/Å. Atoms tagged 0 stayed where the potentials put them, and those tagged 2 moved as one body. The undoped stacks' and crystalline oxides' values were calculated beforehand in the DFT code, with the same PAW files. A threshold shift is the vacuum step of a blank, which is the same stack with a layer of HfO₂, less this stack's.", "check_against_measurements": "This method missed its check: for six elements, differences between mean shifts were 0.32 V off, where 0.25 was allowed and predicting no change gives 0.44. That supports a large change's direction, and not its size. The other quantities are unchecked. Measured with Al alone, in other stacks: +40 mV for each 10¹⁴/cm² (Suarez-Segovia et al., IEEE Electron Device Letters), and +0.12 V for 0.56 nm of its oxide (Zheng et al., IEEE Transactions on Electron Devices, 2022). No measured shift was compared for U.", "limits": "There is no silicon channel, gate metal or fixed charge, and the layer was put at the interface by hand. The potentials have no explicit long-range electrostatics. PET-MAD's energies favour large dipoles more than r²SCAN's do, so it probably exaggerates differences between layers. The slab's free faces can set its gap. The melt's height is fixed by an assumed volume for each oxide, which the added thickness mostly repeats.", "note": "This is one small glass. Its step scatters from glass to glass by 0.6 to 1.2 V, depending on the layer, so only the mean of many is a prediction. A state's shares are as the DFT code divides it among the atoms, and another division would give other shares.", "zero_of_the_shifts": "The blank only adds HfO₂ to HfO₂, which should shift nothing, yet its vacuum step lies 0.26 ± 0.05 V from that of the stack with no layer, for an unknown cause. So the zero of these shifts is unsure by about that much, and those from the blank were mostly more negative than the measured ones. This layer's mean shift is negative from the blank and positive from the stack with no layer, so the calculation doesn't show which way it moves a threshold.", "threshold_shift_of_all_cells_V": {"mean": -0.113, "standard_error": 0.063, "cells": 118, "mean_from_the_stack_with_no_layer": 0.161}, "r2SCAN": {"vacuum_step_hafnia_less_silica_eV": -0.792, "slab_gap_eV": 0.976, "highest_filled_state_shares": {"O": 0.95, "Si": 0.0, "Hf": 0.05, "U": 0.0, "Al": 0.0}, "lowest_empty_state_shares": {"O": 0.09, "Si": 0.0, "Hf": 0.0, "U": 0.91, "Al": 0.0}, "threshold_shift_V": -0.636, "largest_force_left_eV_per_angstrom": 1.137, "dopants": {"Al": {"effective_coordination_number": 3.92, "oxygen_bond_angstrom": 1.742, "share_of_its_oxygens_on_Si": 0.38, "share_of_its_oxygens_on_Hf": 0.5}, "U": {"effective_coordination_number": 4.29, "oxygen_bond_angstrom": 1.994, "share_of_its_oxygens_on_Si": 0.41, "share_of_its_oxygens_on_Hf": 0.33}}, "Si_O_Si_bridges": 38, "oxygens_on_one_Si": 20, "O_O_bonds": 0}, "structure_from_the_learned_potentials": {"cell_angstrom": [10.5, 10.5, 30.0], "elements": "O Si Si Si O O O Si O O O Si Si O Si O Si Si Si O Si O O Si O O O Si Si O O O O O Si O O Si O O Si O O O O Si O O Si O O O O Si O Si O O O Si Si O O Si O O O O O O O O O O O O O O O Hf O O O Hf O O O Hf O O Hf O Hf O O O O Hf O O O Hf O O Hf O O Hf Hf Hf O O O Hf O Hf O O O O O Hf Hf Hf Hf O O O Hf Hf O O Hf O O O Hf Hf Hf O Hf O O O O O O O O U U O O O O O Al O O O U O O O U O O U O O Al U O", "tags": "00111100000110111001000110100110001110100111110011010100111110001101111012212111111212121221211121122221122121122121221212122111122212221121222111111111111111111111111111111", "positions_angstrom": [[3.377, 3.662, 5.886], [4.443, 4.417, 6.869], [7.209, 6.606, 9.03], [3.214, 10.384, 12.213], [5.418, 2.161, 13.041], [3.975, 6.259, 11.204], [4.053, 10.207, 8.334], [3.452, 9.07, 7.331], [10.32, 10.194, 5.699], [0.429, 7.787, 6.982], [9.6, 4.135, 7.197], [5.343, 5.482, 11.286], [4.93, 0.208, 9.608], [0.727, 4.237, 5.242], [3.347, 10.016, 15.338], [4.885, 1.802, 9.448], [1.546, 9.283, 18.719], [1.226, 7.245, 8.331], [0.24, 4.218, 8.316], [10.185, 7.04, 15.947], [5.361, 7.169, 6.814], [0.87, 9.965, 8.154], [9.397, 2.346, 5.208], [9.82, 7.228, 10.6], [0.823, 1.324, 9.934], [4.699, 8.564, 6.427], [3.654, 10.335, 13.766], [9.644, 3.925, 5.61], [10.428, 0.563, 8.829], [6.046, 5.248, 12.781], [9.091, 0.027, 9.579], [4.219, 6.012, 6.747], [7.773, 5.666, 7.841], [6.551, 6.678, 5.822], [1.596, 2.182, 11.06], [4.417, 10.394, 11.109], [9.997, 3.753, 9.651], [0.819, 9.331, 6.654], [0.338, 9.518, 17.61], [2.749, 7.837, 8.169], [1.814, 3.294, 6.088], [8.575, 7.294, 9.545], [4.63, 4.283, 17.625], [0.476, 4.104, 14.839], [7.798, 2.902, 14.554], [2.053, 4.642, 15.074], [6.019, 4.172, 6.477], [0.948, 5.666, 8.427], [7.717, 0.232, 10.443], [6.48, 10.25, 9.486], [9.992, 1.498, 7.576], [10.317, 5.761, 11.206], [1.41, 1.772, 5.678], [4.192, 3.187, 9.77], [2.364, 9.515, 6.203], [7.235, 5.285, 6.332], [1.995, 5.515, 16.44], [2.701, 3.126, 10.356], [0.621, 7.758, 9.77], [10.02, 4.18, 11.217], [6.608, 6.21, 14.008], [4.112, 3.984, 8.394], [5.928, 7.349, 8.342], [10.37, 1.303, 5.994], [6.585, 5.969, 10.372], [0.603, 3.183, 11.874], [1.483, 3.366, 7.686], [9.422, 8.023, 11.891], [2.354, 9.097, 11.774], [8.613, 3.91, 12.013], [5.183, 3.901, 10.862], [8.346, 4.826, 5.215], [0.279, 0.138, 15.326], [3.396, 5.229, 22.974], [10.395, 10.478, 22.971], [2.273, 0.244, 18.54], [6.895, 7.756, 22.784], [4.822, 6.98, 18.358], [0.34, 3.979, 19.752], [0.658, 1.198, 17.179], [2.965, 5.217, 19.488], [5.591, 6.026, 15.265], [9.758, 4.833, 17.506], [10.396, 3.755, 24.36], [1.604, 2.961, 17.513], [8.644, 2.462, 24.731], [8.525, 1.083, 21.058], [1.646, 1.092, 23.254], [6.758, 0.345, 14.616], [5.145, 7.714, 24.739], [3.396, 3.754, 24.357], [5.426, 1.801, 16.441], [5.147, 1.091, 23.254], [0.893, 9.349, 20.202], [3.786, 2.319, 19.038], [8.804, 8.809, 20.261], [3.394, 2.503, 22.77], [10.466, 7.726, 20.735], [5.197, 1.237, 21.137], [1.65, 4.902, 24.791], [3.396, 10.476, 22.968], [8.646, 6.347, 23.271], [1.645, 2.461, 24.724], [2.358, 5.388, 13.675], [10.298, 2.275, 20.589], [8.646, 10.158, 24.788], [10.396, 5.231, 22.978], [6.967, 7.687, 20.511], [10.395, 9.011, 24.366], [8.176, 10.446, 19.269], [0.023, 6.48, 19.156], [5.146, 2.46, 24.726], [10.388, 2.507, 22.773], [7.293, 1.92, 16.793], [5.146, 4.9, 24.789], [3.416, 7.38, 20.29], [10.387, 7.758, 22.785], [8.643, 7.715, 24.746], [6.526, 9.358, 19.584], [6.894, 2.504, 22.771], [7.344, 6.27, 18.975], [8.645, 1.094, 23.256], [6.731, 2.543, 20.676], [5.148, 6.343, 23.267], [6.897, 3.754, 24.359], [1.709, 6.76, 21.223], [6.811, 7.732, 13.495], [7.146, 1.806, 18.81], [3.629, 2.49, 16.844], [3.396, 9.01, 24.363], [6.898, 5.23, 22.976], [1.647, 10.157, 24.785], [1.367, 5.098, 18.282], [5.145, 10.156, 24.786], [1.643, 7.715, 24.738], [8.648, 4.902, 24.792], [9.009, 5.15, 19.489], [3.357, 0.752, 20.315], [6.896, 9.009, 24.365], [2.281, 7.859, 18.575], [1.646, 6.344, 23.268], [6.897, 10.476, 22.971], [3.394, 7.754, 22.782], [5.677, 4.092, 20.235], [5.217, 6.798, 21.082], [8.706, 6.425, 21.135], [8.708, 9.062, 14.5], [7.498, 1.813, 10.835], [7.658, 10.013, 11.864], [6.763, 9.307, 15.56], [2.496, 7.193, 12.667], [9.442, 2.323, 16.504], [8.063, 5.638, 14.496], [0.865, 7.73, 13.575], [8.519, 3.586, 20.601], [2.705, 0.842, 16.07], [8.188, 8.696, 12.839], [3.69, 9.321, 20.346], [4.063, 7.621, 13.516], [7.055, 7.771, 16.621], [9.138, 4.242, 15.663], [2.287, 8.819, 15.558], [7.311, 4.168, 16.869], [2.312, 1.222, 12.104], [6.996, 2.832, 12.587], [1.6, 1.387, 21.116], [10.023, 1.197, 18.898], [0.174, 8.726, 15.484], [7.894, 10.484, 17.16], [3.159, 3.5, 15.23], [4.202, 3.995, 19.371], [5.93, 5.873, 17.332], [4.738, 9.515, 16.026]]}, "structure_after_r2SCAN": {"cell_angstrom": [10.5, 10.5, 30.0], "elements": "O Si Si Si O O O Si O O O Si Si O Si O Si Si Si O Si O O Si O O O Si Si O O O O O Si O O Si O O Si O O O O Si O O Si O O O O Si O Si O O O Si Si O O Si O O O O O O O O O O O O O O O Hf O O O Hf O O O Hf O O Hf O Hf O O O O Hf O O O Hf O O Hf O O Hf Hf Hf O O O Hf O Hf O O O O O Hf Hf Hf Hf O O O Hf Hf O O Hf O O O Hf Hf Hf O Hf O O O O O O O O U U O O O O O Al O O O U O O O U O O U O O Al U O", "tags": "00111100000110111001000110100110001110100111110011010100111110001101111012212111111212121221211121122221122121122121221212122111122212221121222111111111111111111111111111111", "positions_angstrom": [[3.377, 3.662, 5.886], [4.443, 4.417, 6.869], [7.193, 6.591, 9.039], [3.3, 10.388, 12.218], [5.701, 2.064, 13.185], [3.932, 6.018, 11.297], [4.053, 10.207, 8.334], [3.452, 9.07, 7.331], [10.32, 10.194, 5.699], [0.429, 7.787, 6.982], [9.6, 4.135, 7.197], [5.348, 5.346, 11.28], [4.999, 0.218, 9.539], [0.727, 4.237, 5.242], [3.621, 9.81, 15.177], [5.153, 1.788, 9.211], [1.833, 8.9, 18.703], [1.226, 7.245, 8.331], [0.24, 4.218, 8.316], [10.38, 6.805, 15.888], [5.361, 7.169, 6.814], [0.87, 9.965, 8.154], [9.397, 2.346, 5.208], [9.852, 7.262, 10.585], [0.786, 1.317, 9.97], [4.699, 8.564, 6.427], [3.957, 10.391, 13.702], [9.644, 3.925, 5.61], [10.428, 0.563, 8.829], [6.174, 5.103, 12.732], [9.106, -0.031, 9.576], [4.219, 6.012, 6.747], [7.773, 5.666, 7.841], [6.551, 6.678, 5.822], [1.675, 2.104, 11.062], [4.38, 10.587, 11.025], [10.007, 3.704, 9.632], [0.819, 9.331, 6.654], [0.738, 9.106, 17.471], [2.749, 7.837, 8.169], [1.814, 3.294, 6.088], [8.514, 7.316, 9.631], [4.804, 3.968, 17.655], [0.758, 3.901, 14.803], [8.241, 2.596, 14.396], [2.33, 4.389, 15.176], [6.019, 4.172, 6.477], [0.948, 5.666, 8.427], [7.749, 0.114, 10.464], [6.499, 10.099, 9.547], [9.992, 1.498, 7.576], [10.26, 5.768, 11.14], [1.41, 1.772, 5.678], [4.343, 3.073, 9.685], [2.364, 9.515, 6.203], [7.235, 5.285, 6.332], [2.195, 5.183, 16.58], [2.906, 2.81, 10.319], [0.602, 7.799, 9.717], [10.136, 4.187, 11.162], [6.794, 5.992, 13.987], [4.112, 3.984, 8.394], [5.928, 7.349, 8.342], [10.37, 1.303, 5.994], [6.535, 5.905, 10.34], [0.817, 3.294, 11.79], [1.483, 3.366, 7.686], [9.615, 8.11, 11.881], [2.553, 8.992, 11.975], [8.751, 3.825, 11.963], [5.297, 3.748, 10.848], [8.346, 4.826, 5.215], [0.506, -0.155, 15.276], [3.59, 4.848, 23.007], [10.588, 10.097, 23.004], [2.506, -0.1, 18.589], [7.088, 7.375, 22.817], [5.131, 6.597, 18.199], [0.507, 3.586, 19.718], [0.869, 0.819, 17.219], [3.202, 4.901, 19.574], [5.774, 5.817, 15.241], [9.898, 4.511, 17.436], [10.589, 3.374, 24.393], [1.774, 2.567, 17.548], [8.837, 2.08, 24.764], [8.727, 0.722, 21.098], [1.839, 0.71, 23.287], [7.058, 0.171, 14.997], [5.338, 7.332, 24.772], [3.59, 3.372, 24.39], [5.606, 1.448, 16.653], [5.34, 0.709, 23.287], [1.006, 8.948, 20.09], [3.934, 2.045, 19.122], [8.944, 8.471, 20.513], [3.587, 2.121, 22.803], [10.632, 7.361, 20.772], [5.41, 0.877, 21.155], [1.843, 4.52, 24.824], [3.589, 10.094, 23.001], [8.839, 5.966, 23.304], [1.838, 2.08, 24.757], [2.882, 5.322, 13.994], [10.487, 1.887, 20.619], [8.839, 9.776, 24.821], [10.59, 4.85, 23.011], [7.164, 7.288, 20.549], [10.588, 8.629, 24.399], [8.381, 10.04, 19.381], [0.202, 6.114, 19.172], [5.339, 2.079, 24.759], [10.581, 2.125, 22.806], [7.493, 1.478, 16.867], [5.339, 4.519, 24.822], [3.584, 7.056, 20.447], [10.58, 7.376, 22.818], [8.836, 7.333, 24.779], [6.74, 8.908, 19.531], [7.088, 2.123, 22.804], [7.557, 5.899, 18.96], [8.838, 0.713, 23.289], [6.935, 2.171, 20.721], [5.341, 5.961, 23.3], [7.09, 3.372, 24.392], [1.863, 6.4, 21.257], [7.135, 7.503, 13.538], [7.365, 1.372, 18.873], [3.799, 2.149, 16.944], [3.589, 8.628, 24.396], [7.091, 4.848, 23.009], [1.84, 9.775, 24.818], [1.592, 4.773, 18.402], [5.338, 9.775, 24.818], [1.836, 7.333, 24.771], [8.841, 4.521, 24.825], [9.196, 4.772, 19.525], [3.547, 0.432, 20.375], [7.089, 8.627, 24.398], [2.592, 7.482, 18.628], [1.839, 5.962, 23.301], [7.09, 10.095, 23.004], [3.587, 7.373, 22.815], [5.956, 3.749, 20.204], [5.402, 6.428, 21.086], [8.903, 6.013, 21.142], [8.913, 8.92, 14.5], [7.536, 1.704, 10.856], [7.692, 9.932, 11.915], [7.036, 8.964, 15.68], [2.881, 7.179, 13.044], [9.633, 1.965, 16.501], [8.176, 5.245, 14.465], [1.01, 7.266, 13.51], [8.732, 3.201, 20.62], [2.936, 0.458, 16.106], [8.336, 8.629, 12.837], [3.837, 8.994, 20.433], [4.654, 7.595, 13.315], [7.4, 7.361, 16.605], [9.376, 3.86, 15.62], [2.6, 8.548, 15.038], [7.462, 3.746, 16.816], [2.226, 1.106, 12.184], [7.154, 2.829, 12.546], [1.766, 0.996, 21.142], [10.23, 0.774, 18.915], [0.388, 8.45, 15.345], [8.167, 10.031, 17.266], [3.352, 3.165, 15.324], [4.44, 3.694, 19.421], [6.21, 5.449, 17.285], [4.963, 9.174, 15.855]]}, "run_times": ["melt and quench of 2 cells with the learned potential PET-MAD, 64 runs (173 atoms): 2,999 to 6,741 s each on 4 vCPUs (AMD EPYC, Intel Xeon).", "r²SCAN relaxation, 126 runs (173 atoms): 633 to 6,068 s each on 16 vCPUs (AMD EPYC, Intel Xeon).", "HSE06 single point, 4 runs (173 atoms): 687 to 966 s each on 16 vCPUs (AMD EPYC, Intel Xeon)."]}